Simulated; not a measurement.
{"formula": "CaRhAs", "space_group": "I4/mmm", "property": "Bader charges", "method": {"name": "r²SCAN, with Bader's analysis of the density", "program": "our DFT code", "known_error": "In our tests on over 100 crystals, our DFT code's and VASP's mean charges of an element differed by 0.01 e in the median, and by about 0.3 e at most, in perchlorates, where our DFT code's match a calculation with all the electrons."}, "notes": ["A Bader charge is not an oxidation state: in a salt it's usually smaller, and in an alloy it also counts how the atoms share the space.", "Our own script averages the atoms' charges, and gives any maximum of the density on a bond between two like atoms of a non-metal or metalloid to those atoms.", "Electrons between the atoms, as in an electride, count as an atom's unless the density has a maximum there."], "caution": "The crystal's structure or ground state is in some doubt; see the notes after the results.", "values": {"mean_charges_e": {"Ca": 1.36, "Rh": -0.38, "As": -0.98}, "mean_basin_volumes_Å3": {"Ca": 13.8, "Rh": 17.8, "As": 27.2}}, "structure": {"cell": {"a": 4.136, "c": 13.734}, "sites": [["Ca", "4e", 0, 0, 0.1559], ["Rh", "4c", 0, 0.5, 0], ["As", "4e", 0, 0, 0.3872]], "relaxed_in": "r²SCAN", "starting_structure": "a calculated one from the Alexandria database"}, "ground_state": {"method": "r²SCAN", "program": "our DFT code", "energy_above_hull_meV_per_atom": 23, "magnetic_order": "none"}, "notes_on_the_results": {"notes": ["The remaining notes are on the crystal's structure and ground state.", "Another structure of this formula, one from Alexandria in space group P-62m, lies 9 meV per atom below the crystal."]}, "run_times": {"this_property": ["Our DFT code, r²SCAN single point with Bader charges (6 atoms, 800 k-points): 15 s on 4 vCPUs (Intel Xeon)."]}}